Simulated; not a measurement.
{"step": "CH2CHCH(CH2)O* → CH2CH(O)CHCH* + H*", "face": "Mo(110)", "about": "Part of a network of reactions for the thermal atomic layer deposition of Mo on itself. The slab was cut from the crystal at rev-vdW-DF2's lattice (a = 3.149 Å), and is 6.7 Å thick, with its lowest 50% of atoms held. In rev-vdW-DF2's tests of this slab with Cl, CO and an adatom, a finer k-mesh than the energies' moved an energy of adsorption by up to 0.03 eV (1.5%), a wider cell (where the site was the same) by 0.02 eV (0.8%), and more held layers by 0.02 eV (0.9%), where the percentages are of those energies' mean size. ", "method": "Plane-wave PAW DFT in our DFT code. rev-vdW-DF2 made the structures and vibrations, from starts that learned potentials proposed, and r²SCAN+rVV10, optB88-vdW and RPBE are single points on those structures. optB88-vdW is close kin to rev-vdW-DF2, so their agreement shows little, and RPBE has no dispersion, so it binds large fragments too weakly. A star marks what is adsorbed. Each fragment is alone in its cell on a clean face, where a film that grows is crowded and rough. Energies are electronic, with no zero-point energy unless they say so. The slab is Mo64, with its lowest 32 atoms held, in a cell of 1.12 nm² by 22.5 Å, with a dipole correction. Its k-mesh is 2×2 shifted for structures and 3×3 for energies, which are extrapolated from a Gaussian smearing of 0.2 eV. Each energy had a search for lower electronic states. rev-vdW-DF2's also tested for a magnet, and the other methods have spin only where it found one. Wavenumbers are with the slab held still, so by the reduced mass the stretch of a bond to one of its atoms is too low, by up to about half where that atom is much the lighter. Reactants and products are each at their lowest found, and apart, from runs that aren't among those timed here. Atoms count as bonded within 1.22 times the sum of their covalent radii plus 0.1 Å, and hollows of different stacking aren't told apart.", "search": "The learned potential PET-MAD began 18 scans and 40 guesses with the bonds half made, and refined the lowest, which it also tried at 24 other places. Another learned potential climbed from 32 copies of the lowest tops. DFT tried 2 of the lowest paths, and a lower one may exist. Moves between sites and conformers are taken to be faster than the step. One calculator jumped between all these structures, which is the likely cause of any warning on its trajectory's energy.", "known_errors": ["Against 15 barriers of small molecules on Ru, Rh, Ir and NiAl, derived from measurements (three are those of functionals that match molecular beams, one of them RPBE), the mean absolute error was 0.41 eV (46% of the mean size) in rev-vdW-DF2, 0.50 (55%) in r²SCAN+rVV10, 0.35 (39%) in optB88-vdW and 0.16 (18%) in RPBE. On average rev-vdW-DF2 put the 7 from the gas 0.56 eV (77%) too low, the 5 splittings on the surface 0.29 eV (31%) too low and the 3 recombinations 0.28 eV (22%) too high. In rev-vdW-DF2, 29 differences between them of over 0.2 eV (0.87 on average) were 58% off, and 86% had the right sign. So rev-vdW-DF2 missed our pass mark (0.2 eV and 25%, with differences under 50% off and 85% right in sign). RPBE met it. Trends between faces are barely tested. No measured case had a halogen, a precursor or a large ligand, or was on Mo or a silicide.", "A random 162 steps were searched again on PET-MAD alone, about three times as hard and from another seed. In rev-vdW-DF2 its top was over 0.1 eV lower (about 14% of a typical barrier) in 24, and that much higher in 11. Only 10 of the lower ones were converged saddles that lead to the products, and those were at most 0.5 eV lower.", "As a test of the program alone, VASP made r²SCAN+rVV10 single points on the same structures for 1099 steps of smaller fragments without spin. Its barriers differed from our DFT code's by a mean 0.004 eV (0.6% of their mean size), and by at most 0.03."], "outcome": "The top is a saddle that was converged on DFT's forces, with a negative curvature along its mode. DFT relaxations from its two sides gave the structures before and after it. Those could stop at 0.05 eV/Å, so either may be a shelf and no true minimum.", "top_above_the_reactants_eV": {"rev-vdW-DF2": 0.41, "r²SCAN+rVV10": 0.43, "optB88-vdW": 0.48, "RPBE": 0.43, "range": "0.07 eV, 16% of their mean size (0.07 eV without RPBE)"}, "reaction_energy_eV": {"rev-vdW-DF2": -0.62, "r²SCAN+rVV10": -0.66, "optB88-vdW": -0.57, "RPBE": -0.59, "range": "0.09 eV, 15% of their mean size (0.09 eV without RPBE)", "signs": "agree"}, "rates": {"about": "By transition-state theory, at kT/h over the highest in free energy of the top and the two sides, with no tunnelling, diffusion or count of equivalent paths. Where two fragments meet, a constant is per site, and is to be multiplied by both coverages. The adsorbate's atoms vibrate harmonically on a rigid slab, with imaginary modes and those under 50 cm⁻¹ raised to that, which understates the entropy of what is loosely bound.", "°C": [200, 300, 400], "forward": {"rev-vdW-DF2_zero_point_change_to_the_top_eV": -0.15, "rev-vdW-DF2_prefactor_over_the_top_at_300_°C_per_s": "7.4e+12", "log10_rate_constant_per_s": {"rev-vdW-DF2": [10.0, 10.6, 11.0], "r²SCAN+rVV10": [9.8, 10.4, 10.8], "optB88-vdW": [9.2, 9.9, 10.4], "RPBE": [9.7, 10.3, 10.8], "range": [0.8, 0.7, 0.6], "range_without_RPBE": [0.8, 0.7, 0.6]}}, "backward": {"rev-vdW-DF2_zero_point_change_to_the_top_eV": 0.0, "rev-vdW-DF2_prefactor_over_the_top_at_300_°C_per_s": "9.6e+12", "log10_rate_constant_per_s": {"rev-vdW-DF2": [2.0, 3.9, 5.3], "r²SCAN+rVV10": [1.3, 3.4, 4.8], "optB88-vdW": [1.8, 3.8, 5.2], "RPBE": [2.1, 4.0, 5.4], "range": [0.8, 0.6, 0.6], "range_without_RPBE": [0.7, 0.5, 0.5]}}}, "in_rev-vdW-DF2": {"apart": {"CH2CHCH(CH2)O*": "C to 2 Mo (×2); C to 1 Mo (×2); O to 3 Mo", "CH2CH(O)CHCH*": "C to 3 Mo; C to 2 Mo (×2); C to 1 Mo; O to 2 Mo", "H*": "H to 3 Mo"}, "along_the_path": {"before": {"eV_against_the_top_on_the_structures_mesh": -0.38, "parting_C1–H2_Å": 1.1, "bonded": "C to 2 Mo (×3); C to 1 Mo; O to 2 Mo"}, "top": {"eV_against_the_top_on_the_structures_mesh": 0.0, "parting_C1–H2_Å": 1.49, "bonded": "C to 3 Mo; H to 2 Mo; C to 2 Mo (×2); C to 1 Mo; O to 2 Mo"}, "after": {"eV_against_the_top_on_the_structures_mesh": -1.06, "parting_C1–H2_Å": 3.25, "bonded": "C to 3 Mo; H to 3 Mo; C to 2 Mo (×2); C to 1 Mo; O to 2 Mo"}}, "at_the_top": {"bonds_to_the_slab_Å": {"C1–Mo(s)": [2.28, 2.31, 2.35], "H2–Mo(s)": [1.92, 2.1], "C4–Mo(s)": [2.33, 2.37], "C6–Mo(s)": [2.59], "C8–Mo(s)": [2.29, 2.43], "O11–Mo(s)": [2.09, 2.14]}, "own_bonds_Å": {"C1–C4": 1.51, "C4–C6": 1.57, "C6–C8": 1.53, "C6–O11": 1.44}, "bader_charge_e": -1.99, "bader_charges_e": {"C1": -0.56, "C4": -0.35, "C6": 0.46, "C8": -0.4, "O11": -1.08}, "work_function_eV": {"clean": 4.84, "with_it": 4.23}, "d_band_centre_of_the_bonded_atoms_when_clean_eV": -0.21, "largest_move_of_a_slab_atom_Å": 0.23, "wavenumbers_cm-1": "952i 134 215 232 305 337 356 372 416 494 528 583 623 767 826 848 886 921 958 979 1021 1070 1079 1199 1219 1251 1325 1448 2722 2834 2902 2908 2972", "structure_Å": "C1 0.00 0.00 1.67; H2 -1.33 -0.62 1.43; H3 -0.40 0.48 2.58; C4 0.98 -1.13 1.91; H5 0.67 -1.87 2.67; C6 2.41 -0.62 2.34; H7 2.38 -0.37 3.42; C8 3.47 -1.67 2.00; H9 4.48 -1.26 2.26; H10 3.33 -2.58 2.61; O11 2.69 0.60 1.63; Mo(s) -0.40 -1.65 0.10; Mo(s) -1.39 0.94 0.03; Mo(s) 1.30 1.08 0.15; Mo(s) 2.28 -1.82 0.05; Mo(s) 4.97 -1.72 0.09; Mo(s) 4.12 0.90 0.06"}}, "run_times": ["a search for a fragment's poses with the learned potential PET-MAD (75 atoms): 581 s on 16 vCPUs (AMD EPYC).", "a search for a step's saddles with the learned potential PET-MAD (75 atoms): 467 s on 16 vCPUs (AMD EPYC).", "rev-vdW-DF2 search for a saddle and its ends in our DFT code, with the learned potential PET-MAD choosing the steps (75 atoms): 1,264 s on 16 vCPUs (Intel Xeon).", "rev-vdW-DF2 relaxation of a slab in our DFT code (64 atoms): 29 s on 16 vCPUs (AMD EPYC).", "rev-vdW-DF2 single point on a slab in our DFT code, with a search for lower electronic states, 3 runs (64 to 75 atoms): 19 to 468 s each on 16 vCPUs (AMD EPYC).", "r²SCAN+rVV10 single point on a slab in our DFT code, with a search for lower electronic states, 2 runs (64 to 75 atoms): 123 to 187 s each on 16 vCPUs (AMD EPYC, Intel Xeon).", "optB88-vdW single point on a slab in our DFT code, with a search for lower electronic states, 2 runs (64 to 75 atoms): 37 to 79 s each on 16 vCPUs (AMD EPYC, Intel Xeon).", "RPBE single point on a slab in our DFT code, with a search for lower electronic states, 2 runs (64 to 75 atoms): 32 to 153 s each on 16 vCPUs (AMD EPYC, Intel Xeon).", "searches for saddles and their ends with a learned potential, and not DFT (75 atoms): 15 s on one shared H100.", "rev-vdW-DF2 force constants of an adsorbate by finite differences in our DFT code, 2 runs (75 atoms): 465 to 613 s each on 16 vCPUs (AMD EPYC, Intel Xeon)."]}